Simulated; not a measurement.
{"formula": "Ca2AlVO5", "space_group": "Cm", "property": "lattice thermal conductivity", "of": {"temperature_K": 600}, "method": {"name": "the phonons' Boltzmann equation with three-phonon, four-phonon and isotope scattering but none by spins, and wave-like tunnelling between branches, on forces from r²SCAN+U", "program": "The DFT code, phono3py 4.13 and FourPhonon 1.3, with our own scripts for the force constants", "known_error": "In our test of r²SCAN near 300 K on 7 crystals with such strongly damped phonons, it was typically a factor of 1.4 from the measured value, and mostly too low. None of those was a metal or a magnet, or held hydrogen."}, "notes": ["The crystal is taken as perfectly ordered, and any mixing of its elements on one kind of site, as in a solid solution, would usually lower the conductivity, and greatly if their masses differ widely.", "The conductivity is a mean over directions, for the perfect lattice as it is at 0 K, whether or not that survives to this temperature.", "The force constants were fitted to the forces in 70 randomly displaced supercells, with Born charges found by perturbation theory with PBEsol+U, on the crystal as relaxed in that, with a U of 2.4 eV on V.", "The forces are those of the antiferromagnetic state that was calculated, at 0 K. Heat that the spins carry is left out, and so is their scattering of phonons. That scattering would lower the lattice's part, above all where the spins are disordered. In our test at 300 K, MnF₂, MnO and MnTe, and NiO and Fe₂O₃ with a U, came out at 0.7 to 1.4 times their measured conductivities, but Cr₂O₃ at 3.4 times.", "The strongest bonds set the cubic forces' share, which says little of a loosely held atom.", "The carriers' medians are weighted by the heat that each mode carries, and that of the free path needn't be the product of the other two. These medians follow whichever modes still carry the heat, so more scattering can raise them.", "Branches are counted from the lowest at each wavevector.", "The phonons' mesh has 378 wavevectors, and a listed mode's share of the heat is that of all its equivalent wavevectors together. The modes nearest Γ also stand for the longer waves that the mesh misses, so their shares, and those of the lowest frequencies, depend on the mesh. The four-phonon rates are sampled at random, so the lifetime and share of a mode that is scattered mostly that way can be far off.", "Tunnelling between branches is in the conductivity, and is left out of the shares of the heat and of the medians.", "An element's sites are numbered in the order in which the structure lists them.", "The heat capacity and the diffusivity too are the vibrations' alone.", "Wavevectors q are in the reciprocal axes of the conventional cell. After ≡ comes the shortest equivalent one.", "The remaining notes are on the crystal's structure and ground state.", "In our tests on oxides, the gap in r²SCAN with a U missed measured ones by 0.5 eV on average, and was about as often too wide as too narrow.", "r²SCAN+U can choose the wrong magnetic order, or give one to a crystal that really has none.", "With a U, an order of the d orbitals can distort a crystal far more than it really does."], "caution": "Some of these results are doubtful; see the notes after them.", "structure": {"cell": {"a": 7.719, "b": 14.328, "c": 5.347, "beta": 133.24}, "sites": [["Ca", "4b", 0, 0.1401, 0], ["Ca", "4b", 0.0642, 0.3597, 0.0596], ["Al", "2a", 0.1082, 0, 0.5714], ["Al", "2a", 0.4564, 0, 0.418], ["V", "4b", 0.0321, 0.25, 0.5405], ["O", "2a", 0.1805, 0, 0.3136], ["O", "2a", 0.3828, 0, 0.0157], ["O", "4b", 0.1033, 0.3961, 0.6323], ["O", "4b", 0.2798, 0.2351, 0.536], ["O", "4b", 0.2844, 0.2343, 0.0403], ["O", "4b", 0.4603, 0.3959, 0.4878]], "relaxed_in": "r²SCAN+U (U = 1 eV on V)", "starting_structure": "a calculated one from the Materials Project"}, "values": {"conductivity_W_per_m_K": 2.4, "conductivity_by_axis_W_per_m_K": {"a": 2.6, "b": 2.1, "c": 2.7}, "principal_conductivities_W_per_m_K": [2.1, 2.5, 2.7], "isotopically_pure_conductivity_W_per_m_K": 2.4, "conductivity_in_100_nm_grains_W_per_m_K": 2.3, "conductivity_by_axis_within_one_100_nm_grain_W_per_m_K": {"a": 2.5, "b": 1.9, "c": 2.5}, "frequency_below_which_heat_is_carried_in_100_nm_grains_cm-1": {"50%": 111, "90%": 518}, "percent_of_heat_by_the_lowest_three_branches_in_100_nm_grains": 51, "lattice_thermal_diffusivity_mm2_per_s": 0.76, "isochoric_heat_capacity_MJ_per_m3_K": 3.19, "heat_carriers": {"median_free_path_nm": 3.6, "median_speed_km_per_s": 3.6, "median_lifetime_ps": 1.0, "percent_of_heat_capacity_that_carries_half_the_heat": 0.99}, "frequency_below_which_heat_is_carried_cm-1": {"50%": 91, "90%": 496}, "percent_of_heat_by_frequency_cm-1": {"0 to 100": 53, "100 to 200": 14, "200 to 300": 10, "300 to 400": 7, "400 to 500": 6, "500 to 600": 4, "600 to 700": 3, "over 700": 3}, "percent_of_heat_by_branch": {"1": 16, "2": 27, "3": 14, "4": 1, "5": 1, "6": 1, "7 to 54": 40}, "modes_that_carry_the_most_heat": [{"branch": 3, "at": "q = (0, 1/3, 0)", "equivalent_wavevectors": 2, "frequency_cm-1": 61, "speed_km_per_s": 7.6, "lifetime_ps": 4.1, "percent_of_heat": 3.1}, {"branch": 3, "at": "q = (1/7, 0, −1/9)", "equivalent_wavevectors": 2, "frequency_cm-1": 59, "speed_km_per_s": 7.9, "lifetime_ps": 3.9, "percent_of_heat": 2.8}, {"branch": 2, "at": "q = (0, 1/3, 0)", "equivalent_wavevectors": 2, "frequency_cm-1": 36, "speed_km_per_s": 4.5, "lifetime_ps": 9.8, "percent_of_heat": 2.6}, {"branch": 3, "at": "q = (1/7, 0, 0)", "equivalent_wavevectors": 2, "frequency_cm-1": 72, "speed_km_per_s": 8.0, "lifetime_ps": 2.9, "percent_of_heat": 2.6}, {"branch": 2, "at": "q = (1/7, 0, −1/9)", "equivalent_wavevectors": 2, "frequency_cm-1": 33, "speed_km_per_s": 4.6, "lifetime_ps": 10, "percent_of_heat": 2.5}, {"branch": 2, "at": "q = (1/7, 1/3, −1/9)", "equivalent_wavevectors": 4, "frequency_cm-1": 51, "speed_km_per_s": 4.6, "lifetime_ps": 5.3, "percent_of_heat": 2.4}, {"branch": 2, "at": "q = (1/7, 0, 0)", "equivalent_wavevectors": 2, "frequency_cm-1": 39, "speed_km_per_s": 4.5, "lifetime_ps": 8.4, "percent_of_heat": 2.3}, {"branch": 2, "at": "q = (1/7, 1/3, 0)", "equivalent_wavevectors": 4, "frequency_cm-1": 50, "speed_km_per_s": 4.0, "lifetime_ps": 6.2, "percent_of_heat": 2.3}], "heat_capacity_weighted_anharmonic_linewidth_percent_of_frequency": 5.5, "cubic_forces_at_classical_thermal_displacements_percent_of_harmonic": 21, "four_phonon_percent_of_heat_carrying_phonons_scattering": 20, "tunnelling_percent_of_conductivity": 40}, "ground_state": {"method": "r²SCAN+U", "program": "dft", "energy_above_hull_meV_per_atom": 0, "magnetic_order": "antiferromagnetic"}, "notes_on_the_results": {"notes": ["The direction of the lowest principal value lies along b.", "The conductivity would be 18% higher without four-phonon scattering, and unchanged in the relaxation-time approximation.", "Our own correction for the longest sound waves, which phono3py's mesh samples poorly, gives 9% of the conductivity.", "The grains' walls are taken to scatter every phonon. The conductivity in grains includes 0.98 W/(m K) of tunnelling, which was calculated again with the walls' scattering added to the modes' widths. The values by axis within one grain include tunnelling.", "Tunnelling isn't calculated again for the mean values without four-phonon scattering and with one isotope of each element, but is held at 0.98 W/(m K).", "By the fitted force constants, the lowest optical mode at Γ is 81 cm⁻¹, with 62% of its kinetic energy on O (27% on O5 and 26% on O4) and 38% on Ca (23% on Ca1 and 15% on Ca2); and the lowest mode of the waves that double the cell, at the zone-boundary point q = (1, 0, 0) ≡ (0, 1, 0), is 78 cm⁻¹, moving the atoms mostly along c, with 58% of its kinetic energy on Ca (33% on Ca1 and 25% on Ca2), 23% on V and 18% on O. A mode can be low because its atoms are heavy, so these shares needn't show which atom is held most loosely.", "At 600 K its phonons are strongly damped. Heat then also shifts their frequencies, which is left out, and can change the value by a third or more.", "A separate calculation of its harmonic spectrum, by frozen waves, found no imaginary mode at its own wavevectors.", "The remaining notes are on the crystal's structure and ground state.", "The crystal's relaxation began in space group Ima2 with 18 atoms in the primitive cell, and didn't keep that symmetry."]}, "run_times": {"this_property": ["Drawing of randomly displaced supercells: 5 s on 4 vCPUs (AMD EPYC).", "r²SCAN+U single point, 74 runs (spin-polarised): from 46 s (108 atoms, 4 k-points) to 7.3 min (180 atoms, 12 k-points) on 16 vCPUs (AMD EPYC), summing to 3.1 h.", "PBEsol+U single point, 2 runs (36 atoms, 3×3×3 k-mesh, spin-polarised): 36 to 37 s each on 4 vCPUs (AMD EPYC).", "PBEsol+U single point (36 atoms, 90 k-points, spin-polarised): 43 s on 16 vCPUs (AMD EPYC).", "PBEsol+U search for the lowest filling of the orbitals (36 atoms, 6 k-points, spin-polarised, light settings): 95 s on 4 vCPUs (AMD EPYC).", "PBEsol+U relaxation (36 atoms, 3×3×3 k-mesh, spin-polarised, 5 steps): 23 s on 16 vCPUs (AMD EPYC).", "PBEsol+U single point with band energies, 3 runs (36 atoms, 90 k-points, spin-polarised): from 58 s (bands at 30 k-points) to 75 s (bands at 46 k-points) on 16 vCPUs (AMD EPYC), summing to 3.3 min.", "PBEsol+U DFPT permittivity and Born charges with their ground state (36 atoms, 60 k-points, further k-points of its own for the field's response, spin-polarised): 7.0 min on 16 vCPUs (AMD EPYC).", "phono3py and FourPhonon, phonon Boltzmann transport with three-phonon scattering and randomly sampled four-phonon processes, after a fit of force constants to given forces (18 atoms, 378 three-phonon q-points): 15 min on 16 vCPUs (AMD EPYC).", "Together these used 57 vCPU-hours."]}}